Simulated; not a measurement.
{"formula": "RbLiMoO4", "space_group": "Cc", "property": "refractive index and optical absorption", "method": {"name": "r²SCAN by independent particles, moved to HSE06's gap, without excitons, local fields, phonons or spin–orbit coupling", "program": "dft", "known_error": "In our tests on 54 crystals with direct gaps over 1.2 eV, it missed the refractive index measured below the gap by 3% on average, while Abbe numbers were about a quarter too high, and absorption near the edge was often only half the measured."}, "notes": ["The onsets share the error of HSE06's gap. In our tests on 35 oxides of early transition metals to which it gave over 4 eV, HSE06's gap was always wider than the measured one, mostly an edge of absorption, by 1.0 eV on average.", "Coordinates of k are in the reciprocal axes of the conventional cell.", "The remaining notes are on the crystal's structure and ground state.", "In a wide-gap oxide of Ti, V, Nb, Ta, Mo or W, the gap in r²SCAN is typically 0 to 15% below the measured edge of absorption, by our tests."], "structure": {"cell": {"a": 9.717, "b": 5.668, "c": 10.034, "beta": 111.07}, "sites": [["Rb", "4a", 0, 0.2187, 0], ["Li", "4a", 0.1194, 0.2407, 0.3708], ["Mo", "4a", 0.2444, 0.2499, 0.7468], ["O", "4a", 0.1152, 0.0594, 0.7783], ["O", "4a", 0.2022, 0.4546, 0.2739], ["O", "4a", 0.236, 0.2118, 0.5693], ["O", "4a", 0.4243, 0.1851, 0.8661]], "relaxed_in": "r²SCAN", "starting_structure": "a calculated one from the Materials Project"}, "values": {"refractive_index_at_long_wavelengths": 1.71, "electronic_permittivity": 2.94, "refractive_index_at_589_nm": 1.74, "birefringence_at_long_wavelengths": 0.003, "birefringence_at_589_nm": 0.003, "abbe_number": 34, "onset_of_direct_absorption_at_1_per_μm_eV": 6.16, "onset_above_band_gap_eV": 0.02, "onset_of_direct_absorption_at_10_per_μm_eV": 6.19, "direct_absorption_at_589_nm_per_μm": 0, "efficiency_of_an_ideal_solar_cell_0.5_μm_thick_by_direct_absorption_percent": 0.0}, "ground_state": {"method": "r²SCAN", "program": "dft", "energy_above_hull_meV_per_atom": 0, "magnetic_order": "none"}, "notes_on_the_results": {"notes": ["Every transition is moved up by 1.11 eV, which makes the least direct gap 6.16 eV, as in HSE06. That is also its band gap, to within 0.02 eV.", "The transition across r²SCAN's least direct gap, at the zone-boundary point k = (1, 0, 0), is weak: its Kane energy 2|p|²/m is 0.79 eV, as a mean over polarisations. The first transition at that point whose mean Kane energy is 1 eV or more lies 0.32 eV higher. But absorption is strong just above that gap, so the transition across the least direct gap doesn't describe the edge.", "The polarisations' onsets lie close together: their spread, from where one reaches 1 per μm to where all do, is 0.04 eV.", "Up to 13 eV, the mean ε₂, smoothed, has peaks of 7.8 at 6.5 eV, 4.6 at 8.4 eV, 5.8 at 9.9 eV and 3.7 at 11.3 eV."]}, "run_times": {"this_property": ["HSE06 single point with band energies (14 atoms, 24 k-points, bands at 3 k-points): 14 s on 16 vCPUs (AMD EPYC).", "r²SCAN single point with independent-particle optics, 2 runs (14 atoms, 64 k-points): 20 s (1 k-point for the optics, 41 empty bands) and 4.5 min (62 empty bands) on 4 vCPUs (AMD EPYC).", "Together these used 23 vCPU-minutes."]}}